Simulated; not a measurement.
{"formula": "ZnS", "space_group": "P3m1", "property": "electric field gradients and quadrupole couplings", "method": {"name": "r²SCAN", "program": "dft", "known_error": "In our tests on 74 crystals, 83 quadrupole couplings of various elements lay typically 10% from the measured ones, and within 25% four times in five, though small ones can be far off."}, "notes": ["The gradients are for atoms at rest. Vzz is the tensor's principal value of largest size. A coupling is the size of eQVzz/h, for the isotope's tabulated quadrupole moment Q (Stone, IAEA, INDC(NDS)-0833, 2021). A site's number counts its element's sites in the structure's order.", "The remaining notes are on the crystal's structure and ground state.", "The gap in r²SCAN is typically 20 to 30% too narrow, by our tests."], "structure": {"cell": {"a": 3.81, "c": 62.288}, "sites": [["Zn", "1a", 0, 0, 0], ["Zn", "1a", 0, 0, 0.1001], ["Zn", "1a", 0, 0, 0.2001], ["Zn", "1a", 0, 0, 0.3501], ["Zn", "1a", 0, 0, 0.5], ["Zn", "1a", 0, 0, 0.7], ["Zn", "1a", 0, 0, 0.8001], ["Zn", "1b", "1/3", "2/3", 0.1501], ["Zn", "1b", "1/3", "2/3", 0.3], ["Zn", "1b", "1/3", "2/3", 0.4001], ["Zn", "1b", "1/3", "2/3", 0.55], ["Zn", "1b", "1/3", "2/3", 0.65], ["Zn", "1b", "1/3", "2/3", 0.85], ["Zn", "1b", "1/3", "2/3", 0.9501], ["Zn", "1c", "2/3", "1/3", 0.05], ["Zn", "1c", "2/3", "1/3", 0.2501], ["Zn", "1c", "2/3", "1/3", 0.4501], ["Zn", "1c", "2/3", "1/3", 0.6], ["Zn", "1c", "2/3", "1/3", 0.75], ["Zn", "1c", "2/3", "1/3", 0.9], ["S", "1a", 0, 0, 0.0626], ["S", "1a", 0, 0, 0.1627], ["S", "1a", 0, 0, 0.3125], ["S", "1a", 0, 0, 0.4625], ["S", "1a", 0, 0, 0.6625], ["S", "1a", 0, 0, 0.7626], ["S", "1a", 0, 0, 0.9625], ["S", "1b", "1/3", "2/3", 0.1126], ["S", "1b", "1/3", "2/3", 0.2626], ["S", "1b", "1/3", "2/3", 0.3626], ["S", "1b", "1/3", "2/3", 0.5125], ["S", "1b", "1/3", "2/3", 0.6126], ["S", "1b", "1/3", "2/3", 0.8125], ["S", "1b", "1/3", "2/3", 0.9126], ["S", "1c", "2/3", "1/3", 0.0125], ["S", "1c", "2/3", "1/3", 0.2126], ["S", "1c", "2/3", "1/3", 0.4126], ["S", "1c", "2/3", "1/3", 0.5625], ["S", "1c", "2/3", "1/3", 0.7125], ["S", "1c", "2/3", "1/3", 0.8625]], "relaxed_in": "r²SCAN", "starting_structure": "a calculated one from the Materials Project"}, "values": {"sites": {"Zn1": {"Vzz_1e21_V_per_m2": 0.047, "asymmetry": 0.0, "Vzz_axis": "along c (towards a neighbouring S)", "isotope": "67Zn", "quadrupole_coupling_size_MHz": 0.138, "highest_NQR_line_MHz": 0.041}, "Zn2": {"Vzz_1e21_V_per_m2": 0.063, "asymmetry": 0.0, "Vzz_axis": "along c (towards a neighbouring S)", "isotope": "67Zn", "quadrupole_coupling_size_MHz": 0.186, "highest_NQR_line_MHz": 0.056}, "Zn3": {"Vzz_1e21_V_per_m2": 0.033, "asymmetry": 0.0, "Vzz_axis": "along c (towards a neighbouring S)", "isotope": "67Zn", "quadrupole_coupling_size_MHz": 0.097, "highest_NQR_line_MHz": 0.029}, "Zn4": {"Vzz_1e21_V_per_m2": -0.069, "asymmetry": 0.0, "Vzz_axis": "along c (towards a neighbouring S)", "isotope": "67Zn", "quadrupole_coupling_size_MHz": 0.203, "highest_NQR_line_MHz": 0.061}, "Zn5": {"Vzz_1e21_V_per_m2": 0.018, "asymmetry": 0.0, "Vzz_axis": "along c (towards a neighbouring S)", "isotope": "67Zn", "quadrupole_coupling_size_MHz": 0.052, "highest_NQR_line_MHz": 0.016}, "Zn6": {"Vzz_1e21_V_per_m2": 0.047, "asymmetry": 0.0, "Vzz_axis": "along c (towards a neighbouring S)", "isotope": "67Zn", "quadrupole_coupling_size_MHz": 0.139, "highest_NQR_line_MHz": 0.042}, "Zn7": {"Vzz_1e21_V_per_m2": 0.034, "asymmetry": 0.0, "Vzz_axis": "along c (towards a neighbouring S)", "isotope": "67Zn", "quadrupole_coupling_size_MHz": 0.099, "highest_NQR_line_MHz": 0.03}, "Zn8": {"Vzz_1e21_V_per_m2": -0.07, "asymmetry": 0.0, "Vzz_axis": "along c (towards a neighbouring S)", "isotope": "67Zn", "quadrupole_coupling_size_MHz": 0.208, "highest_NQR_line_MHz": 0.062}, "Zn9": {"Vzz_1e21_V_per_m2": 0.047, "asymmetry": 0.0, "Vzz_axis": "along c (towards a neighbouring S)", "isotope": "67Zn", "quadrupole_coupling_size_MHz": 0.139, "highest_NQR_line_MHz": 0.042}, "Zn10": {"Vzz_1e21_V_per_m2": 0.033, "asymmetry": 0.0, "Vzz_axis": "along c (towards a neighbouring S)", "isotope": "67Zn", "quadrupole_coupling_size_MHz": 0.096, "highest_NQR_line_MHz": 0.029}, "Zn11": {"Vzz_1e21_V_per_m2": 0.048, "asymmetry": 0.0, "Vzz_axis": "along c (towards a neighbouring S)", "isotope": "67Zn", "quadrupole_coupling_size_MHz": 0.14, "highest_NQR_line_MHz": 0.042}, "Zn12": {"Vzz_1e21_V_per_m2": 0.034, "asymmetry": 0.0, "Vzz_axis": "along c (towards a neighbouring S)", "isotope": "67Zn", "quadrupole_coupling_size_MHz": 0.101, "highest_NQR_line_MHz": 0.03}, "Zn13": {"Vzz_1e21_V_per_m2": 0.047, "asymmetry": 0.0, "Vzz_axis": "along c (towards a neighbouring S)", "isotope": "67Zn", "quadrupole_coupling_size_MHz": 0.138, "highest_NQR_line_MHz": 0.041}, "Zn14": {"Vzz_1e21_V_per_m2": 0.033, "asymmetry": 0.0, "Vzz_axis": "along c (towards a neighbouring S)", "isotope": "67Zn", "quadrupole_coupling_size_MHz": 0.098, "highest_NQR_line_MHz": 0.029}, "Zn15": {"Vzz_1e21_V_per_m2": -0.069, "asymmetry": 0.0, "Vzz_axis": "along c (towards a neighbouring S)", "isotope": "67Zn", "quadrupole_coupling_size_MHz": 0.203, "highest_NQR_line_MHz": 0.061}, "Zn16": {"Vzz_1e21_V_per_m2": 0.016, "asymmetry": 0.0, "Vzz_axis": "along c (towards a neighbouring S)", "isotope": "67Zn", "quadrupole_coupling_size_MHz": 0.047, "highest_NQR_line_MHz": 0.014}, "Zn17": {"Vzz_1e21_V_per_m2": 0.015, "asymmetry": 0.0, "Vzz_axis": "along c (towards a neighbouring S)", "isotope": "67Zn", "quadrupole_coupling_size_MHz": 0.045, "highest_NQR_line_MHz": 0.014}, "Zn18": {"Vzz_1e21_V_per_m2": -0.069, "asymmetry": 0.0, "Vzz_axis": "along c (towards a neighbouring S)", "isotope": "67Zn", "quadrupole_coupling_size_MHz": 0.204, "highest_NQR_line_MHz": 0.061}, "Zn19": {"Vzz_1e21_V_per_m2": -0.068, "asymmetry": 0.0, "Vzz_axis": "along c (towards a neighbouring S)", "isotope": "67Zn", "quadrupole_coupling_size_MHz": 0.202, "highest_NQR_line_MHz": 0.061}, "Zn20": {"Vzz_1e21_V_per_m2": -0.07, "asymmetry": 0.0, "Vzz_axis": "along c (towards a neighbouring S)", "isotope": "67Zn", "quadrupole_coupling_size_MHz": 0.205, "highest_NQR_line_MHz": 0.062}, "S1": {"Vzz_1e21_V_per_m2": 0.088, "asymmetry": 0.0, "isotope": "33S", "quadrupole_coupling_size_MHz": 0.147, "highest_NQR_line_MHz": 0.074}, "S2": {"Vzz_1e21_V_per_m2": 0.079, "asymmetry": 0.0, "isotope": "33S", "quadrupole_coupling_size_MHz": 0.133, "highest_NQR_line_MHz": 0.066}, "S3": {"Vzz_1e21_V_per_m2": 0.2, "asymmetry": 0.0, "isotope": "33S", "quadrupole_coupling_size_MHz": 0.342, "highest_NQR_line_MHz": 0.171}, "S4": {"Vzz_1e21_V_per_m2": 0.008, "asymmetry": 0.0, "isotope": "33S", "quadrupole_coupling_size_MHz": 0.014, "highest_NQR_line_MHz": 0.007}, "S5": {"Vzz_1e21_V_per_m2": 0.017, "asymmetry": 0.0, "isotope": "33S", "quadrupole_coupling_size_MHz": 0.029, "highest_NQR_line_MHz": 0.014}, "S6": {"Vzz_1e21_V_per_m2": 0.081, "asymmetry": 0.0, "isotope": "33S", "quadrupole_coupling_size_MHz": 0.136, "highest_NQR_line_MHz": 0.068}, "S7": {"Vzz_1e21_V_per_m2": 0.015, "asymmetry": 0.0, "isotope": "33S", "quadrupole_coupling_size_MHz": 0.025, "highest_NQR_line_MHz": 0.013}, "S8": {"Vzz_1e21_V_per_m2": 0.2, "asymmetry": 0.0, "isotope": "33S", "quadrupole_coupling_size_MHz": 0.34, "highest_NQR_line_MHz": 0.17}, "S9": {"Vzz_1e21_V_per_m2": 0.015, "asymmetry": 0.0, "isotope": "33S", "quadrupole_coupling_size_MHz": 0.025, "highest_NQR_line_MHz": 0.013}, "S10": {"Vzz_1e21_V_per_m2": 0.083, "asymmetry": 0.0, "isotope": "33S", "quadrupole_coupling_size_MHz": 0.139, "highest_NQR_line_MHz": 0.07}, "S11": {"Vzz_1e21_V_per_m2": 0.016, "asymmetry": 0.0, "isotope": "33S", "quadrupole_coupling_size_MHz": 0.027, "highest_NQR_line_MHz": 0.013}, "S12": {"Vzz_1e21_V_per_m2": 0.083, "asymmetry": 0.0, "isotope": "33S", "quadrupole_coupling_size_MHz": 0.139, "highest_NQR_line_MHz": 0.069}, "S13": {"Vzz_1e21_V_per_m2": 0.017, "asymmetry": 0.0, "isotope": "33S", "quadrupole_coupling_size_MHz": 0.028, "highest_NQR_line_MHz": 0.014}, "S14": {"Vzz_1e21_V_per_m2": 0.079, "asymmetry": 0.0, "isotope": "33S", "quadrupole_coupling_size_MHz": 0.133, "highest_NQR_line_MHz": 0.066}, "S15": {"Vzz_1e21_V_per_m2": 0.2, "asymmetry": 0.0, "isotope": "33S", "quadrupole_coupling_size_MHz": 0.34, "highest_NQR_line_MHz": 0.17}, "S16": {"Vzz_1e21_V_per_m2": 0.006, "asymmetry": 0.0, "isotope": "33S", "quadrupole_coupling_size_MHz": 0.01, "highest_NQR_line_MHz": 0.005}, "S17": {"Vzz_1e21_V_per_m2": 0.009, "asymmetry": 0.0, "isotope": "33S", "quadrupole_coupling_size_MHz": 0.014, "highest_NQR_line_MHz": 0.007}, "S18": {"Vzz_1e21_V_per_m2": 0.2, "asymmetry": 0.0, "isotope": "33S", "quadrupole_coupling_size_MHz": 0.341, "highest_NQR_line_MHz": 0.171}, "S19": {"Vzz_1e21_V_per_m2": 0.2, "asymmetry": 0.0, "isotope": "33S", "quadrupole_coupling_size_MHz": 0.342, "highest_NQR_line_MHz": 0.171}, "S20": {"Vzz_1e21_V_per_m2": 0.2, "asymmetry": 0.0, "isotope": "33S", "quadrupole_coupling_size_MHz": 0.338, "highest_NQR_line_MHz": 0.169}}}, "ground_state": {"method": "r²SCAN", "program": "dft", "energy_above_hull_meV_per_atom": 0, "magnetic_order": "none"}, "run_times": {"this_property": ["r²SCAN single point with electric field gradients (40 atoms, 100 k-points): 54 s on 16 vCPUs (Intel Xeon)."]}}